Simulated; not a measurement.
{"formula": "Sc4NiIr2Zn", "space_group": "R-3m", "property": "optical response and colour of a metal", "method": {"name": "r²SCAN", "program": "dft", "known_error": "In our tests on 21 metals, its reflectance near 633 nm missed the measured one by 4 percentage points in the median, but by 19 to 28 in copper, TiN and AuAl₂, and in an earlier test by 38 in VN."}, "notes": ["The spectrum is that of independent particles, without local fields or spin–orbit coupling. The free electrons' damping isn't calculated, but taken as 0.1 eV. The transitions between bands are smeared by 0.1 eV, and their lifetimes, which would smooth peaks and dips, are left out.", "A reflectance is a flat surface's at normal incidence, and the colour is that of its mirror reflection in daylight. They and ε are means over polarisations. The film is free-standing and has that mean ε, and the sunlight is AM1.5G. The sphere is far smaller than the wavelength, and a value for a range is a mean over photon energy. The dip is the lowest clear local minimum from 390 to 750 nm, and its place is only rough.", "The lowest plasmon is taken as the first energy at which ε₁ rises through zero with an ε₂ under 2, or under 5 if that zero is sharp. The strongest peak of energy loss can lie far higher. Over 8 eV ε₁ often grazes zero, so the plasmon can be many eV wide, and another zero could have counted. Its energy hasn't been tested against measurement."], "values": {"unscreened_plasma_energy_of_free_electrons_eV": 4.45, "least_unscreened_plasma_energy_over_polarisations_eV": 4.17, "polarisation_of_plasmon_and_onset": "none, as they are those of the mean ε", "lowest_plasmon_eV": 13.83, "interband_onset_eV": null, "reflectance_percent": {"450 nm": 32, "550 nm": 37, "633 nm": 45, "650 nm": 47}, "permittivity_at_633_nm": {"ε1": -1.5, "ε2": 9.1}, "dip_in_reflectance": {"wavelength_nm": 450, "reflectance_percent": 32}, "interband_ε2": {"0.5 eV": 72, "0.75 eV": 54, "1 eV": 33, "1.25 eV": 17, "1.5 eV": 14, "2 eV": 8.8, "3 eV": 8.7, "5 eV": 11}, "plasmonic_quality_−ε1/ε2_at_633_nm": 0.17, "colour_CIELAB": {"L*": 68, "a*": 5, "b*": 7, "C*": 8}, "sunlight_absorbed_by_an_opaque_piece_percent": 44, "daylight_through_a_10_nm_film_percent": 45, "width_of_hyperbolic_range_eV": 0.0, "absorption_of_a_small_sphere_in_water_um2_per_um3": {"400 to 700 nm": 19, "700 to 1350 nm": 7.3}, "mean_interband_ε2_from_800_to_2500_nm": 35}, "structure": {"cell": {"a": 4.558, "c": 22.341}, "sites": [["Sc", "6c", 0, 0, 0.1223], ["Sc", "6c", 0, 0, 0.3726], ["Ni", "3a", 0, 0, 0], ["Ir", "6c", 0, 0, 0.2494], ["Zn", "3b", 0, 0, 0.5]], "relaxed_in": "r²SCAN", "starting_structure": "a calculated one from the Alexandria database"}, "ground_state": {"method": "r²SCAN", "program": "dft", "energy_above_hull_meV_per_atom": 5, "magnetic_order": "none"}, "notes_on_the_results": {"notes": ["The free electrons' plasma energy is 4.45 eV (4.6 across c and 4.2 along c). The mean ε₁ first rises through zero at 2.11 eV, but with an ε₂ of 8.7 that is too damped to count as a plasmon. The lowest zero that is sharp, or has little loss, is the plasmon at 13.83 eV.", "Up to 8 eV, the mean ε₂ of the transitions between bands has a local peak of 17 at 3.8 eV. It is already over 1 at 0.3 eV, the lowest energy that is looked at, so no onset is given. A clear window, in which it stays under 1 just above the plasmon, is looked for only where the plasmon lies under 5 eV.", "At 633 nm, depending on the polarisation, it reflects 44% across c and 46% along c, a contrast of 2 points.", "Between 0.5 and 5 eV, a small sphere of it in water absorbs with its most prominent peak at 2.10 eV, where its cross-section for each volume is 22 μm² per μm³ and ε is −0.54 + 8.7i for the polarisation that absorbs most. By 5 eV that cross-section has risen further, to 47. The sphere's plasmon needs ε₁ near −3.5 and a small ε₂.", "From 2.09 eV to 2.15 eV, ε₁ is negative for one polarisation and positive for another. But to count as hyperbolic it has to be larger in size than ε₂ in both, and no such range is 0.05 eV wide. Within that stretch it comes nearest at 2.12 eV, where ε is 0.31 + 8.7i across c and −0.34 + 8.6i along c."]}, "run_times": {"this_property": ["r²SCAN single point with independent-particle optics (8 atoms, 500 k-points, 131 bands, k·p interpolation between the k-points): 1.7 min on 4 vCPUs (AMD EPYC)."]}}